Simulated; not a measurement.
{"formula": "C18H20O4", "space_group": "P-1", "property": "spin–orbit splittings at the band edges", "method": {"name": "r²SCAN with spin–orbit coupling", "program": "dft", "known_error": "In our tests on 11 semiconductors with no atom heavier than tellurium, r²SCAN's split-off energies were typically 5% under the measured ones (in Carrier and Wei, arXiv:cond-mat/0403409), while its gaps are usually too narrow, and its spin splittings have had only one test against measurement (Sakano et al., arXiv:1205.3005)."}, "notes": ["The bands, and so the gap, were made self-consistent with spin–orbit coupling, with no atom moved.", "The crystal has an inversion, which with time reversal keeps every level twofold, so no band's spins are split.", "Coordinates of k are in the reciprocal axes of the conventional cell.", "The remaining notes are on the crystal's structure and ground state.", "In a crystal of molecules, the gap in r²SCAN+rVV10 was typically 35 to 45% narrower than by G₀W₀ in our tests."], "values": {"r²SCAN_gap_without_the_coupling_eV": 4.05, "r²SCAN_gap_with_the_coupling_eV": 4.05, "valence_top_at": "zone-boundary point k = (0.5, 0, 0.5)", "conduction_bottom_at": "Γ", "valence_spin_splitting_meV": 0, "valence_spin_splitting_coefficient_α_eV_Å": 0, "conduction_spin_splitting_meV": 0, "conduction_spin_splitting_coefficient_α_eV_Å": 0}, "structure": {"cell": {"a": 4.272, "b": 8.538, "c": 10.119, "alpha": 71.69, "beta": 86.37, "gamma": 84.4}, "sites": [["C", "2i", 0.0034, 0.2482, 0.0476], ["C", "2i", 0.0381, 0.7365, 0.1019], ["C", "2i", 0.1, 0.1709, 0.6971], ["C", "2i", 0.1307, 0.1549, 0.8373], ["C", "2i", 0.1017, 0.7009, 0.3824], ["C", "2i", 0.2434, 0.6102, 0.1826], ["C", "2i", 0.279, 0.0523, 0.6317], ["C", "2i", 0.2861, 0.7608, 0.7441], ["C", "2i", 0.2735, 0.5919, 0.3225], ["H", "2i", 0.1146, 0.3552, 0.0563], ["H", "2i", 0.1237, 0.6874, 0.4918], ["H", "2i", 0.1558, 0.1375, 0.0976], ["H", "2i", 0.1629, 0.6561, 0.7383], ["H", "2i", 0.2909, 0.0564, 0.8994], ["H", "2i", 0.2908, 0.108, 0.5187], ["H", "2i", 0.3809, 0.528, 0.1342], ["H", "2i", 0.4322, 0.4935, 0.3853], ["H", "2i", 0.5182, 0.0206, 0.67], ["H", "2i", 0.5327, 0.7512, 0.7078], ["O", "2i", 0.1218, 0.9024, 0.6585], ["O", "2i", 0.2995, 0.7584, 0.8828]], "relaxed_in": "r²SCAN+rVV10", "starting_structure": "a measured one from the Crystallography Open Database"}, "ground_state": {"method": "r²SCAN+rVV10", "program": "dft", "energy_above_hull_meV_per_atom": 207, "magnetic_order": "none"}, "notes_on_the_results": {"notes": ["Without the coupling, neither edge is a threefold level that lies clear of the other bands, so no split-off energy is given.", "The remaining notes are on the crystal's structure and ground state.", "Its volume ends 8% smaller than in the measured structure from which it began. The calculation leaves out thermal and zero-point expansion."]}, "run_times": {"this_property": ["r²SCAN single point, 2 runs (42 atoms): 7 s (30 k-points) and 18 s (128 k-points) on 16 vCPUs (Intel Xeon).", "r²SCAN single point with band energies, 3 runs (42 atoms, 30 k-points): from 8 s (bands at 15 k-points) to 29 s (bands at 110 k-points) on 16 vCPUs (Intel Xeon), summing to 57 s.", "r²SCAN+SOC single point with band energies (42 atoms, 30 k-points, with a search for the band edges over many further k-points): 19 s on 16 vCPUs (Intel Xeon).", "Together these used 27 vCPU-minutes."]}}